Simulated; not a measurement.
{"formula": "TiV2Pt", "space_group": "Ama2", "property": "plasma frequency and Fermi velocity", "method": {"name": "r²SCAN", "program": "The DFT code and BoltzTraP2 26.3.1", "known_error": "In our tests on 28 metals, its plasma frequencies missed the measured ones by 13% in the median and were mostly too high, most of all in the magnets Fe and FeSn, at 1.7 and 2.6 times the measured."}, "notes": ["BoltzTraP2 interpolated the bands from 160 irreducible k-points. The sums over the Fermi surface are at 300 K, without spin–orbit coupling. The plasma frequency is Drude's, unscreened. All electrons are taken to have one mean free path λ, which isn't calculated. Correlations that make electrons heavier are left out.", "These are the figures of the magnetic order that is given, and can change much with that order."], "caution": "The crystal's structure or ground state is in some doubt; see the notes after the results.", "structure": {"cell": {"a": 4.842, "b": 6.9, "c": 6.892}, "sites": [["Ti", "4b", 0.25, 0.127, 0], ["V", "4a", 0, 0, 0.3777], ["V", "4b", 0.25, 0.3764, 0.2485], ["Pt", "4b", 0.25, 0.2508, 0.6252]], "relaxed_in": "r²SCAN", "starting_structure": "a calculated one from the Open Quantum Materials Database"}, "values": {"plasma_frequency_eV": 2.42, "rms_fermi_velocity_1e5_m_per_s": 2.31, "resistivity_times_mean_free_path_1e-16_ohm_m2": 21.1, "lowest_plasma_frequency_eV": 2.14, "highest_plasma_frequency_eV": 2.78, "resistivity_times_mean_free_path_along_best_axis_1e-16_ohm_m2": 17.1, "resistivity_times_mean_free_path_along_worst_axis_1e-16_ohm_m2": 25.1}, "ground_state": {"method": "r²SCAN", "program": "dft", "energy_above_hull_meV_per_atom": 7, "magnetic_order": "antiferromagnetic", "kind_of_order_is_decided_in_this_method": false}, "notes_on_the_results": {"notes": ["The plasma frequency is 2.78 eV along a, 2.29 along b and 2.14 along c, with a root mean square of 2.42. On their own k-mesh, these sums have 0.60 states per eV and atom at the Fermi level.", "The resistivity times λ is 17.1 × 10⁻¹⁶ Ω m² along a, 22.8 along b and 25.1 along c, with a harmonic mean of 21.1.", "The remaining notes are on the crystal's structure and ground state.", "The magnetic order is undecided, since the lowest states are too close to rank with confidence. DFT often gives a metal weak moments that the real one lacks, so this one's may not be real."]}, "run_times": {"this_property": ["r²SCAN single point with band energies, 3 runs (16 atoms, 350 k-points, spin-polarised): from 49 s (bands at 63 k-points) to 2.0 min (bands at 320 k-points) on 16 vCPUs (AMD EPYC), summing to 4.2 min.", "BoltzTraP2, band interpolation and Boltzmann transport, 2 runs (16 atoms, 24 bands): 6 s (63 irreducible k-points) and 7 s (160 irreducible k-points) on 4 vCPUs (AMD EPYC).", "Together these used 68 vCPU-minutes."]}}